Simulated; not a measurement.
{"formula": "CaV2O4", "space_group": "Fddd", "property": "relaxed structure and formation energy", "method": {"name": "r²SCAN+U (U = 1 eV on V)", "program": "dft", "known_error": "On oxides and halides with a U in our tests, it missed measured formation enthalpies by 0.03 eV per atom and volumes by 1% on average. Its competing phases and elements may have used any of our builds. Put on one zero, their energies agreed within 0.13 meV per atom in nine of ten, but about one magnetic run in fifty ended in another state."}, "notes": ["The hull is built from a list of measured and predicted phases of these elements, in the same method. Most of those were relaxed by a learned potential and then loosely by DFT, which in a few left the potential's cell as it was.", "The energies of the metals with a U, and of O₂, F₂ and Cl₂, each have a shift that is fitted to measured formation enthalpies.", "The formation energy is relative to fcc Ca, V's fitted energy and O₂'s fitted energy.", "Its gap is called direct or indirect in the zone of the magnetic cell, which is twice as large as the crystal's primitive cell and folds its bands.", "In our tests on oxides, the gap in r²SCAN with a U missed measured ones by 0.5 eV on average, and was about as often too wide as too narrow.", "r²SCAN+U can choose the wrong magnetic order, or give one to a crystal that really has none."], "caution": "Some of these results are doubtful; see the notes after them.", "values": {"formation_energy_eV_per_atom": -2.733, "energy_above_hull_meV_per_atom": 77, "band_gap_eV": 1.16, "gap_is_direct": false, "least_direct_gap_eV": 1.28, "density_g_per_cm3": 4.07, "volume_Å3_per_atom": 12.01, "magnetic_order": "antiferromagnetic", "kind_of_order_is_decided_in_this_method": true, "net_moment_μB_per_formula_unit": 0.0, "dimensions_of_bonding": 3, "is_polar": false, "nearest_neighbours_Å": {"V–O": 2.01, "Ca–O": 2.19}, "neighbours": {"Ca": "4 O at 2.19 Å [CaO₄ tetrahedron, angles 101 to 120°]", "V": "6 O (2 at 2.01, 2 at 2.02 and 2 at 2.11 Å) [VO₆ octahedron, angles 78 to 102°]", "O": "3 V (1 at 2.01, 1 at 2.02 and 1 at 2.11 Å) and 1 Ca at 2.19 Å"}, "shortest_distances_of_other_pairs_Å": {"V–V": 3.01, "Ca–V": 3.47, "Ca–Ca": 3.8}, "lowest_mixture_of_other_formulas": [{"formula": "V2O3", "space_group": "C2/c", "share_of_atoms": 0.714, "formation_energy_eV_per_atom": -2.517, "structure_is_from": "the Materials Project"}, {"formula": "CaO", "space_group": "Fm-3m", "share_of_atoms": 0.286, "formation_energy_eV_per_atom": -3.293, "structure_is_from": "the Materials Project"}], "energy_above_that_mixture_meV_per_atom": 6}, "measured": ["Measured on CaV2O4 (calcium ferrite type, Pnma): optical gap 0.07 eV (polycrystal, onset of interband conductivity, optical conductivity).", "Measured on CaV2O4 (Pnma): optical gap 0.07 eV (onset of optical conductivity, optical conductivity from reflectivity).", "Measured on CaV2O4 (calcium ferrite type, Pnma): optical gap 0.07 eV (polycrystal, optical conductivity).", "Measured on CaV2O4 (Pnma): volume 10.54 Å³/atom (diffraction)."], "structure": {"origin_choice": 2, "cell": {"a": 8.215, "b": 8.777, "c": 9.33}, "sites": [["Ca", "8a", 0.125, 0.125, 0.125], ["V", "16d", 0.5, 0.5, 0.5], ["O", "32h", 0.0078, 0.0217, 0.7253]], "relaxed_in": "r²SCAN+U (U = 1 eV on V)", "before_relaxation": {"source": "a calculated one from the Materials Project", "space_group": "I4_1/amd", "origin_choice": 2, "cell": {"a": 6.174, "c": 9.279}, "sites": [["Ca", "4a", 0, 0.75, 0.125], ["V", "8d", 0, 0, 0.5], ["O", "16h", 0, 0.0326, 0.2709]]}}, "notes_on_the_results": {"notes": ["DFT reaches this structure both by itself and after a learned potential has taken the relaxation's first steps. No distortion of lower symmetry was looked for, except any that an order of spins or orbitals brings, so the crystal may be unstable against one.", "The crystal's relaxation began in space group I4_1/amd with 14 atoms in the primitive cell, and didn't keep that symmetry.", "Through its 4 O, Ca shares corners with 12 V. Through its 6 O, V shares edges with 6 V, and corners with 6 Ca.", "The crystal lies 77 meV per atom above another structure of this formula, one from the Materials Project in space group P2_1/c. That structure has a formation energy of −2.810 eV per atom and 10.6 Å³ per atom, and is listed with 28 atoms in its primitive cell. On its own mesh of k-points, that structure's gap is 1.4 eV in r²SCAN+U (a full calculation may find another magnetic order, and a gap that differs by about 1 eV).", "Occupations of the d shells' natural orbitals, out of 1 for each spin, with U = 1 eV on V: V, majority 0.99, 0.98, 0.29, 0.21, 0.15 and minority 0.23, 0.19, 0.10, 0.07 × 2.", "The electrons with a U may settle in several states, and this is the lowest that a search found in this cell."]}, "run_times": {"relaxation_and_ground_state": ["The learned potential PET-OMat, first guess at the structure, which DFT may not use (14 atoms): 13 s on 4 vCPUs (Intel Xeon).", "r²SCAN+U single point, 19 runs: from 7 s (14 atoms, 75 k-points, light settings) to 71 s (28 atoms, 32 k-points, spin-polarised, light settings) on 4 vCPUs (AMD EPYC), summing to 10 min.", "r²SCAN+U single point (28 atoms, 108 k-points, spin-polarised): 41 s on 16 vCPUs (AMD EPYC).", "r²SCAN+U search for the lowest filling of the orbitals, 4 runs (spin-polarised, light settings): from 67 s to 5.4 min (both of those: 14 atoms, 16 k-points) on 4 vCPUs (AMD EPYC), summing to 11 min.", "r²SCAN+U relaxation, 5 runs (spin-polarised): from 17 s (14 atoms, 75 k-points, 7 steps) to 54 s (28 atoms, 32 k-points, 9 steps) on 16 vCPUs (AMD EPYC), summing to 2.4 min.", "r²SCAN+U single point with band energies, 2 runs (28 atoms, 108 k-points, spin-polarised): 35 s (bands at 30 k-points) and 57 s (bands at 58 k-points) on 16 vCPUs (AMD EPYC).", "Together these used 2.6 vCPU-hours."]}}